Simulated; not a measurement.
{"formula": "Sr2PdIn8", "space_group": "P4/mmm", "property": "relaxed structure and formation energy", "method": {"name": "r²SCAN", "program": "dft", "known_error": "On alloys and other crystals with few anions or none in our tests, it missed measured formation enthalpies by 0.05 eV per atom and volumes by 1.5% on average. Its competing phases and elements may have used any of our builds. Put on one zero, their energies agreed within 0.13 meV per atom in nine of ten, but about one magnetic run in fifty ended in another state."}, "notes": ["A learned potential took the relaxation's first steps, and DFT finished it. No distortion of lower symmetry was looked for, except any that an order of spins or orbitals brings, so the crystal may be unstable against one.", "The hull is built from a list of measured and predicted phases of these elements, in the same method. Most of those were relaxed by a learned potential and then loosely by DFT, which in a few left the potential's cell as it was.", "In our tests the cohesive energies of 22 transition metals missed by 0.4 eV per atom on average, and a compound carries its elements' errors in proportion.", "The states at the Fermi level are averaged over about 0.1 eV.", "A label such as In1 counts that element's sites, in the structure's order.", "The formation energy is relative to fcc Sr (ferromagnetic in r²SCAN, unlike the real metal; the moments lower that metal by about 8 meV per Sr atom), fcc Pd (ferromagnetic in r²SCAN, unlike the real metal; the moments lower that metal by about 10 meV per Pd atom) and tetragonal In.", "Our list of phases has no other structure of this formula, so none was compared."], "values": {"formation_energy_eV_per_atom": -0.429, "energy_above_hull_meV_per_atom": 62, "cohesive_energy_eV_per_atom": 2.87, "band_gap_eV": 0.0, "states_at_fermi_level_per_eV_per_atom": 0.4, "unenhanced_sommerfeld_coefficient_mJ_per_K2_per_mol_of_atoms": 0.93, "density_g_per_cm3": 6.95, "volume_Å3_per_atom": 26.05, "magnetic_order": "none", "dimensions_of_bonding": 3, "is_polar": false, "nearest_neighbours_Å": {"Pd–In": 2.82, "In–In": 2.99, "Sr–In": 3.34}, "neighbours": {"Sr": "12 In (4 at 3.34, 4 at 3.39 and 4 at 3.40 Å)", "Pd": "8 In at 2.82 Å [cube]", "In1": "8 In (4 at 3.39 and 4 at 3.48 Å) and 4 Sr at 3.40 Å [cuboctahedron]", "In2": "8 In (4 at 3.27 and 4 at 3.48 Å) and 4 Sr at 3.39 Å [cuboctahedron]", "In3": "2 Pd at 2.82 Å, 7 In (1 at 2.99, 2 at 3.27 and 4 at 3.39 Å) and 2 Sr at 3.34 Å"}, "shortest_distances_of_other_pairs_Å": {"Sr–Pd": 3.83}, "lowest_mixture_of_other_formulas": [{"formula": "SrIn4", "space_group": "I4/mmm", "share_of_atoms": 0.379, "formation_energy_eV_per_atom": -0.407, "structure_is_from": "the Materials Project"}, {"formula": "SrIn2", "space_group": "P6_3/mmc", "share_of_atoms": 0.318, "formation_energy_eV_per_atom": -0.621, "structure_is_from": "the Materials Project"}, {"formula": "Pd3In7", "space_group": "Im-3m", "share_of_atoms": 0.303, "formation_energy_eV_per_atom": -0.458, "structure_is_from": "the Materials Project"}], "energy_above_that_mixture_meV_per_atom": 62}, "structure": {"cell": {"a": 4.789, "c": 12.494}, "sites": [["Sr", "2g", 0, 0, 0.3064], ["Pd", "1a", 0, 0, 0], ["In", "2e", 0, 0.5, 0.5], ["In", "2h", 0.5, 0.5, 0.2983], ["In", "4i", 0, 0.5, 0.1196]], "relaxed_in": "r²SCAN", "before_relaxation": {"source": "a calculated one from the Alexandria database", "space_group": "P4/mmm", "cell": {"a": 4.857, "c": 12.464}, "sites": [["Sr", "2g", 0, 0, 0.3071], ["Pd", "1a", 0, 0, 0], ["In", "2e", 0, 0.5, 0.5], ["In", "2h", 0.5, 0.5, 0.3049], ["In", "4i", 0, 0.5, 0.1206]]}}, "notes_on_the_results": {"notes": ["The relaxed crystal is itself among the listed phases, one from Alexandria.", "No moments survive from a start with parallel spins."]}, "run_times": {"relaxation_and_ground_state": ["The learned potential PET-MAD, first guess at the structure, which DFT may not use (11 atoms): 10 s on 4 vCPUs (Intel Xeon).", "r²SCAN single point, 4 runs (11 atoms): from 9 s (128 k-points, light settings) to 20 s (324 k-points) on 4 vCPUs (AMD EPYC), summing to 60 s.", "r²SCAN relaxation, 2 runs (11 atoms): 12 s (128 k-points, 6 steps) and 13 s (324 k-points, 5 steps) on 16 vCPUs (AMD EPYC).", "r²SCAN single point with band energies (11 atoms, 144 k-points, bands at 102 k-points): 14 s on 16 vCPUs (AMD EPYC).", "Together these used 15 vCPU-minutes."]}}